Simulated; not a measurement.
{"formula": "NaGaCl2F2", "space_group": "Cmcm", "property": "refractive index and optical absorption", "method": {"name": "r²SCAN by independent particles, moved to HSE06's gap, without excitons, local fields, phonons or spin–orbit coupling", "program": "dft", "known_error": "In our tests on 54 crystals with direct gaps over 1.2 eV, it missed the refractive index measured below the gap by 3% on average, while Abbe numbers were about a quarter too high, and absorption near the edge was often only half the measured."}, "notes": ["The onsets rest on HSE06's gap, which is too narrow in such halides, and leave out excitons, which lower a real edge and so take back part of that error. In our tests on five, that gap lay from 1.5 eV under the measured edge of absorption to 0.3 above it.", "The remaining notes are on the crystal's structure and ground state.", "The gap of a halide in r²SCAN is typically 25 to 35% too narrow, by our tests."], "values": {"refractive_index_at_long_wavelengths": 1.56, "electronic_permittivity": 2.43, "refractive_index_at_589_nm": 1.58, "refractive_index_at_589_nm_by_polarisation": {"along a": 1.64, "along b": 1.58, "along c": 1.51}, "birefringence_at_long_wavelengths": 0.118, "birefringence_at_589_nm": 0.126, "abbe_number": 52, "onset_of_direct_absorption_at_1_per_μm_eV": 6.11, "onset_above_band_gap_eV": 0.45, "onset_of_direct_absorption_at_10_per_μm_eV": 6.97, "direct_absorption_at_589_nm_per_μm": 0, "efficiency_of_an_ideal_solar_cell_0.5_μm_thick_by_direct_absorption_percent": 0.0}, "structure": {"cell": {"a": 9.17, "b": 7.198, "c": 7.177}, "sites": [["Na", "4c", 0, 0.1098, 0.25], ["Ga", "4c", 0, 0.6504, 0.25], ["Cl", "8g", 0.1904, 0.4739, 0.25], ["F", "8f", 0, 0.1845, 0.5623]], "relaxed_in": "r²SCAN", "starting_structure": "a calculated one, made by putting other elements into a structure from the Materials Project or the Crystallography Open Database and relaxing it with the learned potential PET-OMat"}, "ground_state": {"method": "r²SCAN", "program": "dft", "energy_above_hull_meV_per_atom": 41, "magnetic_order": "none"}, "notes_on_the_results": {"notes": ["Every transition is moved up by 0.91 eV, which makes the least direct gap 5.66 eV, as in HSE06. That is also its band gap.", "The transition across r²SCAN's least direct gap, at Γ, is forbidden or nearly so: its Kane energy 2|p|²/m is under 0.01 eV. The first transition at that point whose mean Kane energy is 1 eV or more lies 0.90 eV higher.", "Direct absorption that is under 1 per μm, but can still matter in a thick piece, begins at the least direct gap of 5.66 eV.", "Some polarisation reaches 1 per μm at 5.96 eV, and at 6.58 eV all of them do, a spread of 0.62 eV. By axis, it is first reached at 6.58 eV along a, 6.53 eV along b and 5.96 eV along c.", "Up to 13 eV, the mean ε₂, smoothed by 0.1 eV, has 5 peaks, of which the lowest in energy and the most prominent are 1.0 at 7.7 eV, 2.8 at 9.8 eV, 3.7 at 10.9 eV and 3.5 at 11.8 eV."]}, "run_times": {"this_property": ["HSE06 single point (12 atoms, 36 k-points): 14 s on 16 vCPUs (Intel Xeon).", "r²SCAN single point with independent-particle optics (12 atoms, 72 k-points, 36-point k-mesh for the optics, 97 bands, k·p interpolation between the k-points): 69 s on 4 vCPUs (Intel Xeon).", "r²SCAN single point with independent-particle optics (12 atoms, 72 k-points, 1 k-point for the optics, 28 empty bands): 19 s on 4 vCPUs (Intel Xeon).", "Together these used 9.6 vCPU-minutes."]}}